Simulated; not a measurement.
{"series": "on α-cristobalite SiO₂(101) with 4.9 single silanols per nm²: first ZnMe₂ binds at O–H and loses Me as CH₄; then H₂O replaces the grafted group's Me with OH, releasing CH₄; and in this step MMe₃ binds at the grafted group's O–H and loses Me as CH₄", "what_changes": "the central atom M", "about": "These values are gathered from the members' own records, and the series may have further members that aren't given here. A pair of members is compared in the methods that have both. The methods disagree on it if two put it in opposite orders, each by more than any stated margin, and it's otherwise too close to tell if one is within that margin. Signs are counted likewise. A percentage is null where the mean size is within the margin. Agreement between methods doesn't show that they're right.", "quantities": [{"quantity": "the barrier from the lowest earlier minimum on the surface to the saddle, in eV", "methods_and_checks": ["Plane-wave PAW DFT on slabs in VASP 6.6.1, with no zero-point terms. A learned potential proposed the structures, r²SCAN+rVV10 converged them, and any other method is a single point on those. This sort of step missed our check against measurements. Against 4 measured apparent activation energies, of silanes with silica's OH and of water with Al–CH₃, with zero-point terms added, r²SCAN+rVV10 was off by 0.27 eV on average (31% of their mean size), and too low in 2. On the same structures the error was 0.26 eV (30%) in HSE06-D3(BJ), 0.28 eV (33%) in rev-vdW-DF2, 0.48 eV (56%) in RPBE. Of 5 differences over 0.3 eV between those cases, r²SCAN+rVV10 had the right sign in 3, and was off by 0.45 eV (55%) on average. One reference was measured in supercritical CO₂, and one is our slope through two measured rates. No barrier of a metal precursor, or on a nitride, was checked. As a rough test of energies, one molecule's ligand exchanges in r²SCAN+rVV10 released this share of a whole cycle's measured heat, which includes the film's condensation: 72% for Al₂O₃. These checks, and any counts of repeated searches, are from calculations in our DFT code, another code. On our DFT code's structures for 81 cases, VASP's barriers and energies differed from that code's by a mean 0.016 eV in r²SCAN+rVV10 (1.4% of their mean size), by 0.009 eV or less in HSE06-D3(BJ) and RPBE (under 1%), and by 0.031 eV in rev-vdW-DF2 (3%). In the 38 quickest of 64 cases that were repeated whole, r²SCAN+rVV10's values differed by a median 0.013 eV (1%). But three of those searches ended with another path or site, and had values up to fourfold, or 1.5 eV, apart. RPBE has no dispersion term, so can put a state that dispersion binds, as it does a large adsorbed molecule, far too high. The methods' agreement is therefore also counted without it. A value “on a cluster” is a hybrid's on the slab, corrected to the named method on a cluster that is cut from it, and so isn't independent of that hybrid's."], "members": [{"member": "Al (monomer)", "note": "Its own record lists a doubt. It counts from a metastable hydroxide, unlike some other steps on grafted hydroxides, so a difference from those can be that of their forms. In such a lowest product the bridging O usually keeps an H, and the graft can gain a further bond to the surface, which the value includes.", "r²SCAN+rVV10": 1.15, "CCSD(T) on a cluster": 1.35, "HSE06-D3(BJ)": 1.15, "rev-vdW-DF2": 1.09, "RPBE": 1.15, "ωB97M-V on a cluster": 1.3}, {"member": "Ga", "note": "Its own record lists a doubt. A deeper minimum, in which a bond had already parted, isn't counted. It counts from a metastable hydroxide, unlike some other steps on grafted hydroxides, so a difference from those can be that of their forms. In such a lowest product the bridging O usually keeps an H, and the graft can gain a further bond to the surface, which the value includes.", "r²SCAN+rVV10": 1.11, "HSE06-D3(BJ)": 1.17, "rev-vdW-DF2": 0.93, "RPBE": 1.06, "ωB97M-V on a cluster": 1.34}, {"member": "In", "note": "Its own record lists a doubt. A deeper minimum, in which a bond had already parted, isn't counted. It counts from a metastable hydroxide, unlike some other steps on grafted hydroxides, so a difference from those can be that of their forms. In such a lowest product the bridging O usually keeps an H, and the graft can gain a further bond to the surface, which the value includes.", "r²SCAN+rVV10": 0.91, "HSE06-D3(BJ)": 0.99, "rev-vdW-DF2": 0.77, "RPBE": 1.05}], "agreement": {"margin": 0.03, "all methods but CCSD(T) on a cluster and RPBE and ωB97M-V on a cluster": {"on_each_member's_sign": {"agree": 3, "disagree": 0}, "on_each_pair's_order": {"agree": 2, "disagree": 0, "too_close_to_tell": 1}}, "all methods": {"on_each_member's_sign": {"agree": 3, "disagree": 0}, "on_each_pair's_order": {"agree": 1, "disagree": 1, "too_close_to_tell": 1}}, "HSE06-D3(BJ) against r²SCAN+rVV10": {"on_each_member's_sign": {"agree": 3, "disagree": 0}, "on_each_pair's_order": {"agree": 2, "disagree": 0, "too_close_to_tell": 1}, "mean_difference": 0.0467, "mean_absolute_difference_as_percent_of_the_mean_size": 4.4, "mean_absolute_difference_in_changes_between_members_as_percent_of_their_mean_size": 33.3}, "rev-vdW-DF2 against r²SCAN+rVV10": {"on_each_member's_sign": {"agree": 3, "disagree": 0}, "on_each_pair's_order": {"agree": 3, "disagree": 0}, "mean_difference": -0.127, "mean_absolute_difference_as_percent_of_the_mean_size": 12.0, "mean_absolute_difference_in_changes_between_members_as_percent_of_their_mean_size": 50.0}, "RPBE against r²SCAN+rVV10": {"on_each_member's_sign": {"agree": 3, "disagree": 0}, "on_each_pair's_order": {"agree": 2, "disagree": 0, "too_close_to_tell": 1}, "mean_difference": 0.03, "mean_absolute_difference_as_percent_of_the_mean_size": 6.0, "mean_absolute_difference_in_changes_between_members_as_percent_of_their_mean_size": 79.2}, "ωB97M-V on a cluster against r²SCAN+rVV10": {"on_each_member's_sign": {"agree": 2, "disagree": 0}, "on_each_pair's_order": {"agree": 0, "disagree": 1}, "mean_difference": 0.19, "mean_absolute_difference_as_percent_of_the_mean_size": 16.8, "mean_absolute_difference_in_changes_between_members_as_percent_of_their_mean_size": 200.0}}}, {"quantity": "the largest rise on the whole way from the reactants to the products, any desorption included, in eV", "methods_and_checks": ["Plane-wave PAW DFT on slabs in VASP 6.6.1, with no zero-point terms. A learned potential proposed the structures, r²SCAN+rVV10 converged them, and any other method is a single point on those. This sort of step missed our check against measurements. Against 4 measured apparent activation energies, of silanes with silica's OH and of water with Al–CH₃, with zero-point terms added, r²SCAN+rVV10 was off by 0.27 eV on average (31% of their mean size), and too low in 2. On the same structures the error was 0.26 eV (30%) in HSE06-D3(BJ), 0.28 eV (33%) in rev-vdW-DF2, 0.48 eV (56%) in RPBE. Of 5 differences over 0.3 eV between those cases, r²SCAN+rVV10 had the right sign in 3, and was off by 0.45 eV (55%) on average. One reference was measured in supercritical CO₂, and one is our slope through two measured rates. No barrier of a metal precursor, or on a nitride, was checked. As a rough test of energies, one molecule's ligand exchanges in r²SCAN+rVV10 released this share of a whole cycle's measured heat, which includes the film's condensation: 72% for Al₂O₃. These checks, and any counts of repeated searches, are from calculations in our DFT code, another code. On our DFT code's structures for 81 cases, VASP's barriers and energies differed from that code's by a mean 0.016 eV in r²SCAN+rVV10 (1.4% of their mean size), by 0.009 eV or less in HSE06-D3(BJ) and RPBE (under 1%), and by 0.031 eV in rev-vdW-DF2 (3%). In the 38 quickest of 64 cases that were repeated whole, r²SCAN+rVV10's values differed by a median 0.013 eV (1%). But three of those searches ended with another path or site, and had values up to fourfold, or 1.5 eV, apart. RPBE has no dispersion term, so can put a state that dispersion binds, as it does a large adsorbed molecule, far too high. The methods' agreement is therefore also counted without it. A value “on a cluster” is a hybrid's on the slab, corrected to the named method on a cluster that is cut from it, and so isn't independent of that hybrid's."], "members": [{"member": "Al (monomer)", "note": "Its own record lists a doubt. It counts from a metastable hydroxide, unlike some other steps on grafted hydroxides, so a difference from those can be that of their forms. In such a lowest product the bridging O usually keeps an H, and the graft can gain a further bond to the surface, which the value includes.", "r²SCAN+rVV10": 1.15, "CCSD(T) on a cluster": 1.35, "HSE06-D3(BJ)": 1.15, "rev-vdW-DF2": 1.09, "RPBE": 1.15, "ωB97M-V on a cluster": 1.3}, {"member": "Ga", "note": "Its own record lists a doubt. A deeper minimum, in which a bond had already parted, isn't counted. It counts from a metastable hydroxide, unlike some other steps on grafted hydroxides, so a difference from those can be that of their forms. In such a lowest product the bridging O usually keeps an H, and the graft can gain a further bond to the surface, which the value includes.", "r²SCAN+rVV10": 1.11, "HSE06-D3(BJ)": 1.17, "rev-vdW-DF2": 0.93, "RPBE": 1.06, "ωB97M-V on a cluster": 1.34}, {"member": "In", "note": "Its own record lists a doubt. A deeper minimum, in which a bond had already parted, isn't counted. It counts from a metastable hydroxide, unlike some other steps on grafted hydroxides, so a difference from those can be that of their forms. In such a lowest product the bridging O usually keeps an H, and the graft can gain a further bond to the surface, which the value includes.", "r²SCAN+rVV10": 0.91, "HSE06-D3(BJ)": 0.99, "rev-vdW-DF2": 0.77, "RPBE": 1.05}], "agreement": {"margin": 0.03, "all methods but CCSD(T) on a cluster and RPBE and ωB97M-V on a cluster": {"on_each_member's_sign": {"agree": 3, "disagree": 0}, "on_each_pair's_order": {"agree": 2, "disagree": 0, "too_close_to_tell": 1}}, "all methods": {"on_each_member's_sign": {"agree": 3, "disagree": 0}, "on_each_pair's_order": {"agree": 1, "disagree": 1, "too_close_to_tell": 1}}, "HSE06-D3(BJ) against r²SCAN+rVV10": {"on_each_member's_sign": {"agree": 3, "disagree": 0}, "on_each_pair's_order": {"agree": 2, "disagree": 0, "too_close_to_tell": 1}, "mean_difference": 0.0467, "mean_absolute_difference_as_percent_of_the_mean_size": 4.4, "mean_absolute_difference_in_changes_between_members_as_percent_of_their_mean_size": 33.3}, "rev-vdW-DF2 against r²SCAN+rVV10": {"on_each_member's_sign": {"agree": 3, "disagree": 0}, "on_each_pair's_order": {"agree": 3, "disagree": 0}, "mean_difference": -0.127, "mean_absolute_difference_as_percent_of_the_mean_size": 12.0, "mean_absolute_difference_in_changes_between_members_as_percent_of_their_mean_size": 50.0}, "RPBE against r²SCAN+rVV10": {"on_each_member's_sign": {"agree": 3, "disagree": 0}, "on_each_pair's_order": {"agree": 2, "disagree": 0, "too_close_to_tell": 1}, "mean_difference": 0.03, "mean_absolute_difference_as_percent_of_the_mean_size": 6.0, "mean_absolute_difference_in_changes_between_members_as_percent_of_their_mean_size": 79.2}, "ωB97M-V on a cluster against r²SCAN+rVV10": {"on_each_member's_sign": {"agree": 2, "disagree": 0}, "on_each_pair's_order": {"agree": 0, "disagree": 1}, "mean_difference": 0.19, "mean_absolute_difference_as_percent_of_the_mean_size": 16.8, "mean_absolute_difference_in_changes_between_members_as_percent_of_their_mean_size": 200.0}}}, {"quantity": "the saddle's energy from the gas, in eV", "methods_and_checks": ["Plane-wave PAW DFT on slabs in VASP 6.6.1, with no zero-point terms. A learned potential proposed the structures, r²SCAN+rVV10 converged them, and any other method is a single point on those. This sort of step missed our check against measurements. Against 4 measured apparent activation energies, of silanes with silica's OH and of water with Al–CH₃, with zero-point terms added, r²SCAN+rVV10 was off by 0.27 eV on average (31% of their mean size), and too low in 2. On the same structures the error was 0.26 eV (30%) in HSE06-D3(BJ), 0.28 eV (33%) in rev-vdW-DF2, 0.48 eV (56%) in RPBE. Of 5 differences over 0.3 eV between those cases, r²SCAN+rVV10 had the right sign in 3, and was off by 0.45 eV (55%) on average. One reference was measured in supercritical CO₂, and one is our slope through two measured rates. No barrier of a metal precursor, or on a nitride, was checked. As a rough test of energies, one molecule's ligand exchanges in r²SCAN+rVV10 released this share of a whole cycle's measured heat, which includes the film's condensation: 72% for Al₂O₃. These checks, and any counts of repeated searches, are from calculations in our DFT code, another code. On our DFT code's structures for 81 cases, VASP's barriers and energies differed from that code's by a mean 0.016 eV in r²SCAN+rVV10 (1.4% of their mean size), by 0.009 eV or less in HSE06-D3(BJ) and RPBE (under 1%), and by 0.031 eV in rev-vdW-DF2 (3%). In the 38 quickest of 64 cases that were repeated whole, r²SCAN+rVV10's values differed by a median 0.013 eV (1%). But three of those searches ended with another path or site, and had values up to fourfold, or 1.5 eV, apart. RPBE has no dispersion term, so can put a state that dispersion binds, as it does a large adsorbed molecule, far too high. The methods' agreement is therefore also counted without it. A value “on a cluster” is a hybrid's on the slab, corrected to the named method on a cluster that is cut from it, and so isn't independent of that hybrid's."], "members": [{"member": "Al (monomer)", "note": "Its own record lists a doubt. It counts from a metastable hydroxide, unlike some other steps on grafted hydroxides, so a difference from those can be that of their forms. In such a lowest product the bridging O usually keeps an H, and the graft can gain a further bond to the surface, which the value includes.", "r²SCAN+rVV10": -0.75, "CCSD(T) on a cluster": -0.61, "HSE06-D3(BJ)": -0.66, "rev-vdW-DF2": -0.56, "RPBE": 0.07, "ωB97M-V on a cluster": -0.55}, {"member": "Ga", "note": "Its own record lists a doubt. A deeper minimum, in which a bond had already parted, isn't counted. It counts from a metastable hydroxide, unlike some other steps on grafted hydroxides, so a difference from those can be that of their forms. In such a lowest product the bridging O usually keeps an H, and the graft can gain a further bond to the surface, which the value includes.", "r²SCAN+rVV10": -0.02, "HSE06-D3(BJ)": 0.07, "rev-vdW-DF2": 0.07, "RPBE": 0.87, "ωB97M-V on a cluster": 0.2}, {"member": "In", "note": "Its own record lists a doubt. A deeper minimum, in which a bond had already parted, isn't counted. It counts from a metastable hydroxide, unlike some other steps on grafted hydroxides, so a difference from those can be that of their forms. In such a lowest product the bridging O usually keeps an H, and the graft can gain a further bond to the surface, which the value includes.", "r²SCAN+rVV10": -0.2, "HSE06-D3(BJ)": -0.1, "rev-vdW-DF2": -0.08, "RPBE": 0.88, "ωB97M-V on a cluster": 0.06}], "agreement": {"margin": 0.03, "all methods but CCSD(T) on a cluster and RPBE and ωB97M-V on a cluster": {"on_each_member's_sign": {"agree": 2, "disagree": 0, "too_close_to_tell": 1}, "on_each_pair's_order": {"agree": 3, "disagree": 0}}, "all methods": {"on_each_member's_sign": {"agree": 0, "disagree": 2, "too_close_to_tell": 1}, "on_each_pair's_order": {"agree": 2, "disagree": 0, "too_close_to_tell": 1}}, "HSE06-D3(BJ) against r²SCAN+rVV10": {"on_each_member's_sign": {"agree": 2, "disagree": 0, "too_close_to_tell": 1}, "on_each_pair's_order": {"agree": 3, "disagree": 0}, "mean_difference": 0.0933, "mean_absolute_difference_as_percent_of_the_mean_size": 28.9, "mean_absolute_difference_in_changes_between_members_as_percent_of_their_mean_size": 1.4}, "rev-vdW-DF2 against r²SCAN+rVV10": {"on_each_member's_sign": {"agree": 2, "disagree": 0, "too_close_to_tell": 1}, "on_each_pair's_order": {"agree": 3, "disagree": 0}, "mean_difference": 0.133, "mean_absolute_difference_as_percent_of_the_mean_size": 41.2, "mean_absolute_difference_in_changes_between_members_as_percent_of_their_mean_size": 13.7}, "RPBE against r²SCAN+rVV10": {"on_each_member's_sign": {"agree": 0, "disagree": 2, "too_close_to_tell": 1}, "on_each_pair's_order": {"agree": 2, "disagree": 0, "too_close_to_tell": 1}, "mean_difference": 0.93, "mean_absolute_difference_as_percent_of_the_mean_size": 287.6, "mean_absolute_difference_in_changes_between_members_as_percent_of_their_mean_size": 35.6}, "ωB97M-V on a cluster against r²SCAN+rVV10": {"on_each_member's_sign": {"agree": 1, "disagree": 1, "too_close_to_tell": 1}, "on_each_pair's_order": {"agree": 3, "disagree": 0}, "mean_difference": 0.227, "mean_absolute_difference_as_percent_of_the_mean_size": 70.1, "mean_absolute_difference_in_changes_between_members_as_percent_of_their_mean_size": 8.2}}}, {"quantity": "the adsorption energy, in eV", "methods_and_checks": ["Plane-wave PAW DFT on slabs in VASP 6.6.1, with no zero-point terms. A learned potential proposed the structures, r²SCAN+rVV10 converged them, and any other method is a single point on those. This sort of step missed our check against measurements. Against 4 measured apparent activation energies, of silanes with silica's OH and of water with Al–CH₃, with zero-point terms added, r²SCAN+rVV10 was off by 0.27 eV on average (31% of their mean size), and too low in 2. On the same structures the error was 0.26 eV (30%) in HSE06-D3(BJ), 0.28 eV (33%) in rev-vdW-DF2, 0.48 eV (56%) in RPBE. Of 5 differences over 0.3 eV between those cases, r²SCAN+rVV10 had the right sign in 3, and was off by 0.45 eV (55%) on average. One reference was measured in supercritical CO₂, and one is our slope through two measured rates. No barrier of a metal precursor, or on a nitride, was checked. As a rough test of energies, one molecule's ligand exchanges in r²SCAN+rVV10 released this share of a whole cycle's measured heat, which includes the film's condensation: 72% for Al₂O₃. These checks, and any counts of repeated searches, are from calculations in our DFT code, another code. On our DFT code's structures for 81 cases, VASP's barriers and energies differed from that code's by a mean 0.016 eV in r²SCAN+rVV10 (1.4% of their mean size), by 0.009 eV or less in HSE06-D3(BJ) and RPBE (under 1%), and by 0.031 eV in rev-vdW-DF2 (3%). In the 38 quickest of 64 cases that were repeated whole, r²SCAN+rVV10's values differed by a median 0.013 eV (1%). But three of those searches ended with another path or site, and had values up to fourfold, or 1.5 eV, apart. RPBE has no dispersion term, so can put a state that dispersion binds, as it does a large adsorbed molecule, far too high. The methods' agreement is therefore also counted without it. A value “on a cluster” is a hybrid's on the slab, corrected to the named method on a cluster that is cut from it, and so isn't independent of that hybrid's."], "members": [{"member": "Al (monomer)", "note": "Its own record lists a doubt. It counts from a metastable hydroxide, unlike some other steps on grafted hydroxides, so a difference from those can be that of their forms. In such a lowest product the bridging O usually keeps an H, and the graft can gain a further bond to the surface, which the value includes.", "r²SCAN+rVV10": -1.89, "CCSD(T) on a cluster": -1.96, "HSE06-D3(BJ)": -1.81, "rev-vdW-DF2": -1.65, "RPBE": -1.08, "ωB97M-V on a cluster": -1.85}, {"member": "Ga", "note": "Its own record lists a doubt. A deeper minimum, in which a bond had already parted, isn't counted. It counts from a metastable hydroxide, unlike some other steps on grafted hydroxides, so a difference from those can be that of their forms. In such a lowest product the bridging O usually keeps an H, and the graft can gain a further bond to the surface, which the value includes.", "r²SCAN+rVV10": -1.13, "HSE06-D3(BJ)": -1.1, "rev-vdW-DF2": -0.86, "RPBE": -0.19, "ωB97M-V on a cluster": -1.14}, {"member": "In", "note": "Its own record lists a doubt. A deeper minimum, in which a bond had already parted, isn't counted. It counts from a metastable hydroxide, unlike some other steps on grafted hydroxides, so a difference from those can be that of their forms. In such a lowest product the bridging O usually keeps an H, and the graft can gain a further bond to the surface, which the value includes.", "r²SCAN+rVV10": -1.12, "HSE06-D3(BJ)": -1.09, "rev-vdW-DF2": -0.85, "RPBE": -0.18}], "agreement": {"margin": 0.03, "all methods but CCSD(T) on a cluster and RPBE and ωB97M-V on a cluster": {"on_each_member's_sign": {"agree": 3, "disagree": 0}, "on_each_pair's_order": {"agree": 2, "disagree": 0, "too_close_to_tell": 1}}, "all methods": {"on_each_member's_sign": {"agree": 3, "disagree": 0}, "on_each_pair's_order": {"agree": 2, "disagree": 0, "too_close_to_tell": 1}}, "HSE06-D3(BJ) against r²SCAN+rVV10": {"on_each_member's_sign": {"agree": 3, "disagree": 0}, "on_each_pair's_order": {"agree": 2, "disagree": 0, "too_close_to_tell": 1}, "mean_difference": 0.0467, "mean_absolute_difference_as_percent_of_the_mean_size": 3.4, "mean_absolute_difference_in_changes_between_members_as_percent_of_their_mean_size": 6.5}, "rev-vdW-DF2 against r²SCAN+rVV10": {"on_each_member's_sign": {"agree": 3, "disagree": 0}, "on_each_pair's_order": {"agree": 2, "disagree": 0, "too_close_to_tell": 1}, "mean_difference": 0.26, "mean_absolute_difference_as_percent_of_the_mean_size": 18.8, "mean_absolute_difference_in_changes_between_members_as_percent_of_their_mean_size": 3.9}, "RPBE against r²SCAN+rVV10": {"on_each_member's_sign": {"agree": 3, "disagree": 0}, "on_each_pair's_order": {"agree": 2, "disagree": 0, "too_close_to_tell": 1}, "mean_difference": 0.897, "mean_absolute_difference_as_percent_of_the_mean_size": 65.0, "mean_absolute_difference_in_changes_between_members_as_percent_of_their_mean_size": 16.9}, "ωB97M-V on a cluster against r²SCAN+rVV10": {"on_each_member's_sign": {"agree": 2, "disagree": 0}, "on_each_pair's_order": {"agree": 1, "disagree": 0}, "mean_difference": 0.015, "mean_absolute_difference_as_percent_of_the_mean_size": 1.7, "mean_absolute_difference_in_changes_between_members_as_percent_of_their_mean_size": 6.6}}}, {"quantity": "the reaction energy, in eV", "methods_and_checks": ["Plane-wave PAW DFT on slabs in VASP 6.6.1, with no zero-point terms. A learned potential proposed the structures, r²SCAN+rVV10 converged them, and any other method is a single point on those. This sort of step missed our check against measurements. Against 4 measured apparent activation energies, of silanes with silica's OH and of water with Al–CH₃, with zero-point terms added, r²SCAN+rVV10 was off by 0.27 eV on average (31% of their mean size), and too low in 2. On the same structures the error was 0.26 eV (30%) in HSE06-D3(BJ), 0.28 eV (33%) in rev-vdW-DF2, 0.48 eV (56%) in RPBE. Of 5 differences over 0.3 eV between those cases, r²SCAN+rVV10 had the right sign in 3, and was off by 0.45 eV (55%) on average. One reference was measured in supercritical CO₂, and one is our slope through two measured rates. No barrier of a metal precursor, or on a nitride, was checked. As a rough test of energies, one molecule's ligand exchanges in r²SCAN+rVV10 released this share of a whole cycle's measured heat, which includes the film's condensation: 72% for Al₂O₃. These checks, and any counts of repeated searches, are from calculations in our DFT code, another code. On our DFT code's structures for 81 cases, VASP's barriers and energies differed from that code's by a mean 0.016 eV in r²SCAN+rVV10 (1.4% of their mean size), by 0.009 eV or less in HSE06-D3(BJ) and RPBE (under 1%), and by 0.031 eV in rev-vdW-DF2 (3%). In the 38 quickest of 64 cases that were repeated whole, r²SCAN+rVV10's values differed by a median 0.013 eV (1%). But three of those searches ended with another path or site, and had values up to fourfold, or 1.5 eV, apart. RPBE has no dispersion term, so can put a state that dispersion binds, as it does a large adsorbed molecule, far too high. The methods' agreement is therefore also counted without it. A value “on a cluster” is a hybrid's on the slab, corrected to the named method on a cluster that is cut from it, and so isn't independent of that hybrid's."], "members": [{"member": "Al (monomer)", "note": "Its own record lists a doubt. It counts from a metastable hydroxide, unlike some other steps on grafted hydroxides, so a difference from those can be that of their forms. In such a lowest product the bridging O usually keeps an H, and the graft can gain a further bond to the surface, which the value includes.", "r²SCAN+rVV10": -3.27, "HSE06-D3(BJ)": -3.19, "rev-vdW-DF2": -2.98, "RPBE": -2.55}, {"member": "Ga", "note": "Its own record lists a doubt. A deeper minimum, in which a bond had already parted, isn't counted. It counts from a metastable hydroxide, unlike some other steps on grafted hydroxides, so a difference from those can be that of their forms. In such a lowest product the bridging O usually keeps an H, and the graft can gain a further bond to the surface, which the value includes.", "r²SCAN+rVV10": -2.34, "HSE06-D3(BJ)": -2.27, "rev-vdW-DF2": -2.1, "RPBE": -1.63}, {"member": "In", "note": "Its own record lists a doubt. A deeper minimum, in which a bond had already parted, isn't counted. It counts from a metastable hydroxide, unlike some other steps on grafted hydroxides, so a difference from those can be that of their forms. In such a lowest product the bridging O usually keeps an H, and the graft can gain a further bond to the surface, which the value includes.", "r²SCAN+rVV10": -2.45, "HSE06-D3(BJ)": -2.36, "rev-vdW-DF2": -2.22, "RPBE": -1.74}], "agreement": {"margin": 0.03, "all methods but RPBE": {"on_each_member's_sign": {"agree": 3, "disagree": 0}, "on_each_pair's_order": {"agree": 3, "disagree": 0}}, "all methods": {"on_each_member's_sign": {"agree": 3, "disagree": 0}, "on_each_pair's_order": {"agree": 3, "disagree": 0}}, "HSE06-D3(BJ) against r²SCAN+rVV10": {"on_each_member's_sign": {"agree": 3, "disagree": 0}, "on_each_pair's_order": {"agree": 3, "disagree": 0}, "mean_difference": 0.08, "mean_absolute_difference_as_percent_of_the_mean_size": 3.0, "mean_absolute_difference_in_changes_between_members_as_percent_of_their_mean_size": 2.2}, "rev-vdW-DF2 against r²SCAN+rVV10": {"on_each_member's_sign": {"agree": 3, "disagree": 0}, "on_each_pair's_order": {"agree": 3, "disagree": 0}, "mean_difference": 0.253, "mean_absolute_difference_as_percent_of_the_mean_size": 9.4, "mean_absolute_difference_in_changes_between_members_as_percent_of_their_mean_size": 6.5}, "RPBE against r²SCAN+rVV10": {"on_each_member's_sign": {"agree": 3, "disagree": 0}, "on_each_pair's_order": {"agree": 3, "disagree": 0}, "mean_difference": 0.713, "mean_absolute_difference_as_percent_of_the_mean_size": 26.6, "mean_absolute_difference_in_changes_between_members_as_percent_of_their_mean_size": 1.1}}}]}